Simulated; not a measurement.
{"formula": "RbTlSnBr4", "space_group": "I4mm", "property": "effective masses", "method": {"name": "r²SCAN+rVV10 without spin–orbit coupling or phonons, as the bare bands' conductivity masses, averaged over each edge's carriers at 300 K", "program": "The DFT code and BoltzTraP2 26.3.1", "known_error": "Without spin–orbit coupling, masses in compounds of Tl, Pb, Bi, Po or At can be far off, and in our tests on two lead chalcogenides were about four times the measured ones or more."}, "notes": ["A carrier's mass is the harmonic mean over directions.", "The distance to the next band is the least at one k-point, among the states within 0.1 eV of the edge.", "Spin–orbit coupling on its heavy atoms can change the masses markedly.", "Values are capped at 50 mₑ. A heavier mass is only rough, and the interpolation's noise can make it far too light.", "Coordinates of k are in the reciprocal axes of the conventional cell.", "The remaining notes are on the crystal's structure and ground state.", "Without spin–orbit coupling, the gap in r²SCAN+rVV10 of a halide of Tl or Pb is typically about 10% too narrow.", "With spin–orbit coupling a gap in r²SCAN+rVV10 is usually too narrow, so it needn't be nearer the real one than the gap without."], "structure": {"cell": {"a": 5.709, "c": 16.744}, "sites": [["Rb", "2a", 0, 0, 0], ["Tl", "2a", 0, 0, 0.2727], ["Sn", "2a", 0, 0, 0.6356], ["Br", "2a", 0, 0, 0.4526], ["Br", "2a", 0, 0, 0.803], ["Br", "4b", 0, 0.5, 0.1344]], "relaxed_in": "r²SCAN+rVV10", "starting_structure": "a calculated one from the Alexandria database"}, "values": {"electron_mass_mₑ": 0.27, "electron_masses_by_direction_mₑ": {"in the ab plane": 0.18, "along c": 25}, "electron_density_of_states_mass_mₑ": 1.1, "effective_density_of_conduction_states_at_300_K_per_cm3": 3e+19, "conduction_bottom_at": "zone-boundary point k = (0.5, 0.5, 0)", "distance_to_the_next_conduction_band_eV": 0.0, "hole_mass_mₑ": 0.15, "hole_masses_by_direction_mₑ": {"in the ab plane": 0.1, "along c": "over 50"}, "hole_density_of_states_mass_mₑ": 0.58, "effective_density_of_valence_states_at_300_K_per_cm3": 1.1e+19, "valence_top_at": "zone-boundary point k = (0.5, 0.5, 0.5)", "distance_to_the_next_valence_band_eV": 2.34}, "ground_state": {"method": "r²SCAN+rVV10", "program": "dft", "energy_above_hull_meV_per_atom": 91, "magnetic_order": "none"}, "notes_on_the_results": {"notes": ["The valence band comes within 0.02 eV of its top at the zone-boundary point k = (0.5, 0.5, 0) too.", "Holes, whose edge lies at the zone-boundary point k = (0.5, 0.5, 0.5): 0.10 mₑ in the ab plane and 140 along c, with a harmonic mean of 0.15. Their band comes within 0.02 eV of that edge at the zone-boundary point k = (0.5, 0.5, 0), where the gap counts as direct. Their density-of-states mass, with all bands and valleys, is 0.58 mₑ. At the edge's own wavevector, the next band lies 2.54 eV lower. Among the states within 0.1 eV of the edge, that vertical distance falls to about 2.34 eV."]}, "run_times": {"this_property": ["r²SCAN+rVV10 single point with band energies, 2 runs (7 atoms, 32 k-points): 13 s (bands at 27 k-points) and 17 s (bands at 64 k-points) on 4 vCPUs (Intel Xeon).", "r²SCAN+rVV10 single point with band energies, 4 runs (7 atoms, 32 k-points): from 10 s (bands at 254 k-points) to 21 s (bands at 320 k-points) on 16 vCPUs (Intel Xeon), summing to 63 s.", "BoltzTraP2, band interpolation and Boltzmann transport (7 atoms, 3 bands, 483 irreducible k-points): 8 s on 4 vCPUs (AMD EPYC).", "Together these used 19 vCPU-minutes."]}}